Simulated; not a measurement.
{"formula": "Hg2CrPaO6", "space_group": "R-3", "property": "Bader charges", "method": {"name": "r²SCAN+U (U = 1 eV on Cr), with Bader's analysis of the density", "program": "our DFT code", "known_error": "In our tests on over 100 crystals, our DFT code's and VASP's mean charges of an element differed by 0.01 e in the median, and by about 0.3 e at most, in perchlorates, where our DFT code's match a calculation with all the electrons."}, "notes": ["A Bader charge is not an oxidation state: in a salt it's usually smaller, and in an alloy it also counts how the atoms share the space.", "Our own script averages the atoms' charges, and gives any maximum of the density on a bond between two like atoms of a non-metal or metalloid to those atoms.", "The values leave out spin–orbit coupling.", "The remaining notes are on the crystal's structure and ground state.", "Few compounds of Pa have been made, so a missing competing phase is likelier than usual.", "In our tests on oxides, the gap in r²SCAN with a U missed measured ones by 0.5 eV on average, and was about as often too wide as too narrow.", "r²SCAN+U can choose the wrong magnetic order, or give one to a crystal that really has none."], "values": {"mean_charges_e": {"Hg": 1.02, "Cr": 1.93, "Pa": 2.94, "O": -1.15}, "mean_basin_volumes_Å3": {"Hg": 18.1, "Cr": 7.7, "Pa": 15.1, "O": 11.9}}, "structure": {"cell": {"a": 5.587, "c": 14.476}, "sites": [["Hg", "6c", 0, 0, 0.2557], ["Cr", "3a", 0, 0, 0], ["Pa", "3b", 0, 0, 0.5], ["O", "18f", 0.0157, 0.4054, 0.7457]], "relaxed_in": "r²SCAN+U (U = 1 eV on Cr)", "starting_structure": "a calculated one from the Alexandria database"}, "ground_state": {"method": "r²SCAN+U", "program": "our DFT code", "energy_above_hull_meV_per_atom": 75, "magnetic_order": "antiferromagnetic"}, "run_times": {"this_property": ["Our DFT code, r²SCAN+U single point with Bader charges (20 atoms, 162 k-points, spin-polarised): 57 s on 16 vCPUs (Intel Xeon)."]}}